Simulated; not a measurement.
{"formula": "NaBH4", "space_group": "P4_2/nmc", "property": "point defect", "of": {"defect": "B vacancy"}, "method": {"name": "r²SCAN supercell at one k-point, searched from several starting structures in PBEsol, corrected for its size, and set against HSE06's band edges", "program": "VASP 6.6.1, with our DFT code for the band edges and the permittivity, and pydefect 0.10.1 for the correction"}, "notes": ["Charges from +1 to −3 were calculated, in a supercell of 96 atoms whose images lie 10.4 Å apart. There, at one mean-value k-point, away from Γ, VASP relaxed 27 defect structures with PBEsol, and then, with r²SCAN, the best at each charge that the defect held. A relaxation stops, often at its first step in the second functional, once it is predicted to gain under 4 meV more in the first or 8 meV in the second, and that gain is counted. One that runs out of steps may have up to 50 meV left. The size correction (after Kumagai and Oba) uses a static permittivity of 4.9 to 7.6 by axis.", "Only the nearest neighbours are listed, so longer bonds may be left out.", "The remaining notes are on the crystal's structure and ground state.", "The gap in r²SCAN is typically 20 to 30% too narrow, by our tests."], "caution": "Some of these results are doubtful; see the notes after them.", "values": {"stable_charges": null, "transition_levels": null, "formation_energy_with_fermi_level_at_valence_band_top_eV": null, "formation_energy_with_fermi_level_in_mid_gap_eV": null}, "structure": {"origin_choice": 2, "cell": {"a": 4.294, "c": 5.803}, "sites": [["Na", "2a", 0.75, 0.25, 0.75], ["B", "2b", 0.75, 0.25, 0.25], ["H", "8g", 0.25, 0.5175, 0.6295]], "relaxed_in": "r²SCAN", "starting_structure": "a calculated one from the Materials Project"}, "ground_state": {"method": "r²SCAN", "program": "our DFT code", "energy_above_hull_meV_per_atom": 0, "magnetic_order": "none"}, "notes_on_the_results": {"notes": ["The band edges are HSE06's, by our DFT code, 7.6 eV apart. Aligned by the mean electrostatic potential, HSE06's valence-band top lies 0.55 eV below r²SCAN's, and its conduction-band bottom 0.25 eV above r²SCAN's, whose gap is 6.82 eV with the supercell's settings. Unless it is said below, a deep level stays put while those edges move, so its depth changes by that edge's shift.", "The defect's levels aren't settled, since at a charge of −3 the whole cell rearranged. Started from the same rearrangement, the perfect supercell gains nothing that matters in PBEsol, so the rearrangement is the defect's own, and reaches too far for this cell.", "The study goes on without counting those runs of the defect, so none of the numbers below is settled. That leaves no calculated state at a charge of −3, though one there may be stable. It may lie far lower, so any formation energy below may be far too high, and any charge beyond those that were calculated is a guess. As the Fermi level rises through the gap, the defect's charge goes from +1 to −1. (+1/−1) lies 5.25 eV above the valence-band top and 2.36 eV below the conduction-band bottom. It takes more than one electron at once (negative U), and there the charge 0 lies 0.52 eV higher.", "At a charge of −1, one H atom nearby moves 2.2 Å, into the empty site, and then has 1 H at 0.77 Å, while 2 other H atoms move 1.2 to 1.7 Å. At a charge of +1, one H atom nearby moves 1.9 Å, into the empty site, and then has 1 H at 0.76 Å, while 2 other H atoms move 1.5 to 1.6 Å, and 4 atoms have between them formed 2 H–H bonds of 0.76 Å.", "Formation energy, not settled: 1.39 eV with the Fermi level in mid-gap (−2.41 eV at the valence-band top and 0.47 eV at the conduction-band bottom), with a chemical potential, counted from the element at 0 K, of −0.29 eV for B, in equilibrium with solid NaH from the Materials Project and solid Na₂B₁₂H₁₂ from the Materials Project. By these energies the crystal can't form from H₂ at 1000 K and 1 bar (−0.71 eV for H), so the growth that needs the least of that gas is taken, whether or not it is the best. Where the energy is below zero, the defect would form until it had moved the Fermi level.", "At a charge of −3 at least one starting structure didn't settle, or rearranged the whole cell, and is left out. At a charge of −1 or above, the vacancy's holes can bond the anions around it in many ways. So further starting structures brought those anions together, or moved one towards the empty site. The most promising new structures, if any, were also relaxed in r²SCAN, and count where it finds them clearly lower. A still lower one isn't ruled out.", "These further numbers aren't settled. A state at a charge of −3 isn't counted, since the whole cell rearranged. If it is counted, then by r²SCAN's own states, at +1, 0, −1, −2 and −3, (−1/−3) lies 1.09 eV below the conduction-band bottom.", "The remaining notes are on the crystal's structure and ground state.", "The crystal's relaxation began in space group P-42_1c with 12 atoms in the primitive cell, and ended within 0.03 Å of the higher symmetry of space group P4_2/nmc."], "on_the_method": {"known_error": "This sort of defect wasn't checked systematically, but donors' levels deeper than 0.1 eV were 0.4 eV from measured ones on average, and anion vacancies' 0.6 eV; formation energies were 0.5 eV off for Schottky and Frenkel pairs, nearly all in halides, and a like calculation of neutral oxygen vacancies was 0.8 eV off."}}, "run_times": {"this_property": ["Our DFT code, r²SCAN single point, 2 runs (12 atoms): 4 s (96 k-points) and 6 s (360 k-points) on 4 vCPUs (Intel Xeon).", "Our DFT code, HSE06 single point with band energies (12 atoms, 54 k-points, bands at 4 k-points): 17 s on 16 vCPUs (AMD EPYC).", "Our DFT code, r²SCAN single point with band energies (12 atoms, 245 k-points, bands at 4 k-points): 5 s on 4 vCPUs (Intel Xeon).", "Our DFT code, r²SCAN DFPT Γ-point phonons, permittivity and Born charges with their ground state (12 atoms, 96 k-points, further k-points of its own for the field's response): 15 s on 16 vCPUs (AMD EPYC).", "pydefect, finite-size charge corrections, 28 runs: 2 to 5 s each on 4 vCPUs (AMD EPYC), summing to 69 s.", "Its runs, timed or not, include those on the perfect crystal, and any on an element, but not those behind its hull of competing phases."]}}